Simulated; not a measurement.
{"formula": "SrAgIrF6", "space_group": "P-31c", "property": "spin–orbit splittings at the band edges", "method": {"name": "r²SCAN with spin–orbit coupling", "program": "dft", "known_error": "In our tests on 11 semiconductors with no atom heavier than tellurium, r²SCAN's split-off energies were typically 5% under the measured ones (in Carrier and Wei, arXiv:cond-mat/0403409), while its gaps are usually too narrow, and its spin splittings have had only one test against measurement (Sakano et al., arXiv:1205.3005)."}, "notes": ["The bands, and so the gap, were made self-consistent with spin–orbit coupling, with no atom moved.", "The crystal has an inversion, which with time reversal keeps every level twofold, so no band's spins are split.", "The remaining notes are on the crystal's structure and ground state.", "r²SCAN puts Cu's and Ag's filled d levels too high, so such a compound's gap is typically 1 to 2 eV too narrow, and can close.", "With spin–orbit coupling a gap in r²SCAN is usually too narrow, so it needn't be nearer the real one than the gap without."], "caution": "The crystal's structure or ground state is in some doubt; see the notes after the results.", "values": {"r²SCAN_gap_without_the_coupling_eV": 2.32, "r²SCAN_gap_with_the_coupling_eV": 2.0, "valence_top_at": "Γ", "conduction_bottom_at": "Γ", "valence_spin_splitting_meV": 0, "valence_spin_splitting_coefficient_α_eV_Å": 0, "conduction_spin_splitting_meV": 0, "conduction_spin_splitting_coefficient_α_eV_Å": 0}, "structure": {"cell": {"a": 6.322, "c": 7.324}, "sites": [["Ag", "2b", 0, 0, 0], ["Sr", "2c", "1/3", "2/3", 0.25], ["Ir", "2d", "2/3", "1/3", 0.25], ["F", "12i", 0.0542, 0.3839, 0.6206]], "relaxed_in": "r²SCAN", "starting_structure": "a calculated one from the Alexandria database"}, "ground_state": {"method": "r²SCAN", "program": "dft", "energy_above_hull_meV_per_atom": 76, "magnetic_order": "none"}, "notes_on_the_results": {"notes": ["Without the coupling, neither edge is a threefold level that lies clear of the other bands, so no split-off energy is given.", "The remaining notes are on the crystal's structure and ground state.", "The crystal's relaxation moved far from the starting structure."]}, "run_times": {"this_property": ["r²SCAN+SOC single point with band energies (18 atoms, 4×4×4 k-mesh, with a search for the band edges over many further k-points): 16 s on 16 vCPUs (AMD EPYC)."]}}